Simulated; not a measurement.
{"material": "monolayer PbI₂ on VS₂", "family": "contacts to monolayer semiconductors", "design": {"channel": "PbI2", "contact": "VS2", "face": null}, "system": "monolayer PbI₂ on VS₂", "channel": "PbI₂", "contact": "VS₂", "contact_structure": "1T", "contact_face": "(0001)", "method": "One unstrained sheet on a slab of the contact, relaxed in r²SCAN+rVV10 by our DFT code, with 0.1 eV of Gaussian smearing, from a structure that the learned potential PET-MAD had chosen and relaxed. The Fermi level and the electrostatic potential are from r²SCAN+rVV10 single points in our DFT code. The work of separation is from r²SCAN+rVV10 single points on the whole and its two parts, in our DFT code. The free sheet's HSE06 band edges, from our DFT code, with spin–orbit shifts from HSE06 runs with and without the coupling in our DFT code, are placed by the electrostatic potential at the sheet's innermost atoms. The values are the cells' weighted mean. The check against measurements used spin–orbit shifts from r²SCAN+rVV10 in VASP, and wasn't repeated with the shifts that are used here.", "check_against_measurements": {"summary": "Against published spectra of 18 monolayers on clean conductors (such as those of Bruix et al.), hole barriers were 0.20 eV off (root mean square, and 0.64 at worst), and the change from one channel to another 0.13 eV off, while three monolayer transistors' electron barriers (Xing et al. and Liu et al.) were 0.16 to 0.63 eV under the calculated ones. The change from one contact to another is much less sure: in those spectra it was 0.23 eV off, no better than predicting no change (0.20), and in devices, mostly of thicker flakes that were calculated as one sheet, it was 0.34 eV off against 0.42, a gain that rests on one laboratory's series, with only 5 of 14 large calculated changes measured at half their size or more. One more measured contact gave no result, as its relaxation didn't settle. A later comparison, with one spectrum each of MoSSe, WSSe, PtTe₂, phosphorene, arsenene and PbI₂ (such as that of Sakano et al.), was worse: their hole barriers were 0.38 eV off (0.73 for phosphorene), and a change of channel 0.41 eV, against 0.73 for predicting none. Beyond those, only the dichalcogenides of Mo and W, PtSe₂, InSe and GaSe were compared. The other properties, the metallic compounds and most of the other contacts weren't.", "properties": {"electron barrier": {"bar": "missed, with an error of 0.23 eV in a change of contact in spectra, against 0.20 for predicting no change, though it met the bar in devices and, over all the spectra, for a change of channel", "least_change_taken_as_resolved": "0.45 eV"}, "hole barrier": {"bar": "missed, with an error of 0.23 eV in a change of contact in spectra, against 0.20 for predicting no change, though it met the bar in devices and, over all the spectra, for a change of channel", "least_change_taken_as_resolved": "0.45 eV"}}, "failed": {"a barrier's change between two contacts, against spectra": "an error in a change of 0.23 eV, against a bar of 0.40 and 0.20 for predicting no change, though it beat that against devices"}}, "limits": "This is an ideal, clean and static contact to an undoped sheet, unlike a metal that is evaporated straight onto one. The free sheet's edges are moved rigidly, which leaves out the contact's screening of the gap and the mixing of their states. Barriers read from transistors can be far lower. Only pure Fe, Co and Ni have spin, and no charge density wave is looked for, though a contact's free top layer can relax into one. The sheet can shift one thin slab's work function by up to about 0.3 eV.", "definitions": "The electron barrier is the sheet's conduction edge less the Fermi level, and the hole barrier the Fermi level less its valence edge. The spacing is between the two facing planes of atoms. The work of separation parts the two without letting either relax.", "free_sheet": {"structure": "1T", "lattice_A": [4.556, 4.556], "ionisation_energy_eV": 6.732, "electron_affinity_eV": 4.278}, "values": {"electron_barrier_eV": 1.184, "hole_barrier_eV": 1.27, "work_function_of_slab_underside_eV": 5.64, "vacuum_level_change_on_adding_sheet_eV": -0.185, "rigid_work_of_separation_J_per_m2": 0.211, "spacing_between_outer_planes_A": 3.489}, "cells": [{"contact_thickness": "2 layers", "contact_strains": [-0.0151, -0.0151], "area_A2": 161.77, "weight": 1, "values": {"electron_barrier_eV": 1.184, "hole_barrier_eV": 1.27, "work_function_of_slab_underside_eV": 5.64, "vacuum_level_change_on_adding_sheet_eV": -0.185, "rigid_work_of_separation_J_per_m2": 0.211, "spacing_between_outer_planes_A": 3.489}, "largest_force_eV_per_A": 0.01, "structure_from_learned_potential": {"cell_A": [[13.667, 0.0, 0.0], [-6.834, 11.836, 0.0], [0.0, 0.0, 30.343]], "symbols": ["I", "Pb", "I", "I", "Pb", "I", "I", "Pb", "I", "I", "Pb", "I", "I", "Pb", "I", "I", "Pb", "I", "I", "Pb", "I", "I", "Pb", "I", "I", "Pb", "I", "S", "S", "S", "S", "S", "S", "S", "S", "S", "S", "S", "S", "S", "S", "S", "S", "S", "S", "S", "V", "V", "V", "V", "V", "V", "V", "V", "V", "V", "V", "V", "V", "V", "V", "V", "V", "V", "V", "S", "S", "S", "S", "S", "S", "S", "S", "S", "S", "S", "S", "S", "S", "S", "S", "S", "S", "S", "S", "S", "S", "S", "S", "S", "S", "S", "S", "S", "S", "S", "S", "S", "S", "S", "S", "S", "S", "V", "V", "V", "V", "V", "V", "V", "V", "V", "V", "V", "V", "V", "V", "V", "V", "V", "V", "V", "S", "S", "S", "S", "S", "S", "S", "S", "S", "S", "S", "S", "S", "S", "S", "S", "S", "S", "S"], "positions_A": [[-0.437, 1.503, 23.281], [-0.488, 4.144, 21.414], [1.774, 2.847, 19.512], [-2.781, 5.455, 23.296], [-2.756, 8.091, 21.416], [-0.437, 6.813, 19.569], [-5.051, 9.41, 23.278], [-5.027, 12.018, 21.358], [-2.701, 10.713, 19.507], [4.076, 1.457, 23.284], [4.074, 4.107, 21.422], [6.348, 2.812, 19.502], [1.798, 5.388, 23.343], [1.808, 8.069, 21.518], [4.021, 6.743, 19.569], [-0.507, 9.42, 23.338], [-0.45, 12.023, 21.41], [1.846, 10.643, 19.57], [8.668, 1.513, 23.292], [8.639, 4.127, 21.375], [10.925, 2.805, 19.499], [6.368, 5.413, 23.295], [6.358, 8.05, 21.404], [8.657, 6.764, 19.499], [4.138, 9.407, 23.331], [4.107, 12.02, 21.41], [6.354, 10.657, 19.503], [-3.966, 10.608, 16.002], [-3.594, 7.498, 16.017], [-1.08, 9.36, 16.02], [1.432, 11.232, 15.999], [-0.722, 6.244, 15.996], [1.795, 8.115, 16.023], [4.311, 9.984, 16.018], [-0.359, 3.132, 16.02], [2.155, 5.004, 16.019], [4.675, 6.874, 15.996], [7.189, 8.744, 16.017], [-0.0, 0.024, 16.002], [2.518, 1.882, 16.002], [5.025, 3.76, 16.019], [7.542, 5.623, 16.02], [5.388, 0.638, 16.02], [7.915, 2.506, 16.021], [10.427, 4.386, 16.023], [10.787, 1.256, 16.017], [-2.877, 9.148, 14.541], [-2.525, 6.04, 14.538], [0.0, 7.914, 14.541], [2.517, 9.77, 14.542], [0.358, 4.788, 14.539], [2.865, 6.663, 14.54], [5.394, 8.536, 14.537], [0.716, 1.678, 14.534], [3.236, 3.555, 14.541], [5.75, 5.416, 14.537], [8.263, 7.288, 14.554], [-5.758, 10.403, 14.533], [3.591, 0.433, 14.534], [6.11, 2.297, 14.557], [8.627, 4.171, 14.551], [-0.369, 11.023, 14.541], [8.987, 1.057, 14.538], [11.508, 2.929, 14.558], [5.023, 11.646, 14.54], [-2.16, 10.813, 13.075], [-1.801, 7.699, 13.075], [0.716, 9.57, 13.078], [3.232, 11.439, 13.076], [1.076, 6.454, 13.076], [3.593, 8.324, 13.076], [6.109, 10.194, 13.074], [1.437, 3.341, 13.075], [3.954, 5.209, 13.075], [6.474, 7.077, 13.078], [-4.679, 8.942, 13.079], [1.796, 0.226, 13.068], [4.318, 2.096, 13.08], [6.832, 3.96, 13.086], [9.345, 5.831, 13.086], [7.189, 0.851, 13.081], [9.709, 2.72, 13.087], [-1.444, 4.583, 13.08], [12.581, 1.475, 13.08], [-3.956, 10.59, 9.936], [-3.597, 7.475, 9.936], [-1.079, 9.344, 9.936], [1.439, 11.213, 9.936], [-0.719, 6.23, 9.936], [1.798, 8.098, 9.936], [4.316, 9.967, 9.936], [-0.36, 3.115, 9.936], [2.158, 4.984, 9.936], [4.676, 6.852, 9.936], [7.193, 8.721, 9.936], [0.0, 0.0, 9.936], [2.518, 1.869, 9.936], [5.035, 3.738, 9.936], [7.553, 5.607, 9.936], [5.395, 0.623, 9.936], [7.913, 2.492, 9.936], [10.43, 4.361, 9.936], [10.79, 1.246, 9.936], [-2.877, 9.137, 8.47], [-2.518, 6.022, 8.47], [0.0, 7.891, 8.47], [2.518, 9.76, 8.47], [0.36, 4.776, 8.47], [2.877, 6.645, 8.47], [5.395, 8.514, 8.47], [0.719, 1.661, 8.47], [3.237, 3.53, 8.47], [5.755, 5.399, 8.47], [8.272, 7.268, 8.47], [-5.755, 10.383, 8.47], [3.597, 0.415, 8.47], [6.114, 2.284, 8.47], [8.632, 4.153, 8.47], [-0.36, 11.006, 8.47], [8.992, 1.038, 8.47], [11.509, 2.907, 8.47], [5.035, 11.628, 8.47], [-2.158, 10.798, 7.0], [-1.798, 7.683, 7.0], [0.719, 9.552, 7.0], [3.237, 11.421, 7.0], [1.079, 6.437, 7.0], [3.597, 8.306, 7.0], [6.114, 10.175, 7.0], [1.439, 3.322, 7.0], [3.956, 5.191, 7.0], [6.474, 7.06, 7.0], [-4.676, 8.929, 7.0], [1.798, 0.208, 7.0], [4.316, 2.076, 7.0], [6.834, 3.945, 7.0], [9.351, 5.814, 7.0], [7.193, 0.831, 7.0], [9.711, 2.7, 7.0], [-1.439, 4.568, 7.0], [12.588, 1.454, 7.0]]}, "structure_after_dft": {"cell_A": [[13.667, 0.0, 0.0], [-6.834, 11.836, 0.0], [0.0, 0.0, 30.343]], "symbols": ["I", "Pb", "I", "I", "Pb", "I", "I", "Pb", "I", "I", "Pb", "I", "I", "Pb", "I", "I", "Pb", "I", "I", "Pb", "I", "I", "Pb", "I", "I", "Pb", "I", "S", "S", "S", "S", "S", "S", "S", "S", "S", "S", "S", "S", "S", "S", "S", "S", "S", "S", "S", "V", "V", "V", "V", "V", "V", "V", "V", "V", "V", "V", "V", "V", "V", "V", "V", "V", "V", "V", "S", "S", "S", "S", "S", "S", "S", "S", "S", "S", "S", "S", "S", "S", "S", "S", "S", "S", "S", "S", "S", "S", "S", "S", "S", "S", "S", "S", "S", "S", "S", "S", "S", "S", "S", "S", "S", "S", "V", "V", "V", "V", "V", "V", "V", "V", "V", "V", "V", "V", "V", "V", "V", "V", "V", "V", "V", "S", "S", "S", "S", "S", "S", "S", "S", "S", "S", "S", "S", "S", "S", "S", "S", "S", "S", "S"], "positions_A": [[-0.442, 1.49, 23.182], [-0.474, 4.136, 21.324], [1.78, 2.846, 19.413], [-2.772, 5.451, 23.193], [-2.752, 8.085, 21.317], [-0.437, 6.796, 19.477], [-5.038, 9.413, 23.181], [-5.026, 12.016, 21.26], [-2.707, 10.705, 19.409], [4.07, 1.468, 23.181], [4.075, 4.114, 21.319], [6.348, 2.802, 19.418], [1.807, 5.401, 23.242], [1.809, 8.07, 21.409], [4.034, 6.76, 19.475], [-0.503, 9.408, 23.238], [-0.46, 12.014, 21.316], [1.829, 10.65, 19.471], [8.661, 1.508, 23.188], [8.641, 4.126, 21.284], [10.935, 2.808, 19.419], [6.366, 5.419, 23.191], [6.357, 8.063, 21.317], [8.642, 6.773, 19.418], [4.124, 9.408, 23.237], [4.1, 12.013, 21.312], [6.349, 10.663, 19.408], [-3.964, 10.599, 15.938], [-3.594, 7.486, 15.948], [-1.079, 9.354, 15.953], [1.434, 11.228, 15.93], [-0.724, 6.235, 15.929], [1.797, 8.108, 15.961], [4.314, 9.976, 15.954], [-0.361, 3.123, 15.954], [2.156, 4.994, 15.954], [4.68, 6.862, 15.929], [7.193, 8.732, 15.954], [0.001, 0.016, 15.938], [2.521, 1.873, 15.937], [5.031, 3.75, 15.948], [7.547, 5.612, 15.946], [5.392, 0.633, 15.954], [7.917, 2.499, 15.946], [10.428, 4.376, 15.947], [10.787, 1.251, 15.947], [-2.874, 9.14, 14.475], [-2.522, 6.035, 14.466], [0.004, 7.903, 14.476], [2.516, 9.764, 14.477], [0.357, 4.777, 14.473], [2.87, 6.657, 14.477], [5.401, 8.526, 14.473], [0.723, 1.672, 14.47], [3.239, 3.546, 14.475], [5.751, 5.405, 14.466], [8.268, 7.278, 14.478], [-5.76, 10.396, 14.47], [3.594, 0.42, 14.469], [6.114, 2.291, 14.478], [8.631, 4.162, 14.474], [-0.368, 11.02, 14.473], [8.994, 1.049, 14.466], [11.51, 2.919, 14.478], [5.027, 11.637, 14.474], [-2.16, 10.805, 13.012], [-1.797, 7.695, 13.012], [0.718, 9.561, 13.016], [3.236, 11.427, 13.012], [1.078, 6.447, 13.016], [3.594, 8.316, 13.016], [6.111, 10.186, 13.012], [1.439, 3.333, 13.012], [3.951, 5.202, 13.012], [6.474, 7.071, 13.012], [-4.677, 8.936, 13.016], [1.797, 0.217, 13.007], [4.316, 2.087, 13.016], [6.833, 3.951, 13.014], [9.346, 5.825, 13.013], [7.189, 0.841, 13.012], [9.712, 2.712, 13.013], [-1.44, 4.575, 13.012], [12.585, 1.464, 13.016], [-3.956, 10.59, 10.046], [-3.597, 7.475, 10.046], [-1.079, 9.344, 10.046], [1.439, 11.213, 10.046], [-0.719, 6.23, 10.046], [1.798, 8.098, 10.046], [4.316, 9.967, 10.046], [-0.36, 3.115, 10.046], [2.158, 4.984, 10.046], [4.676, 6.852, 10.046], [7.193, 8.721, 10.046], [0.0, 0.0, 10.046], [2.518, 1.869, 10.046], [5.035, 3.738, 10.046], [7.553, 5.607, 10.046], [5.395, 0.623, 10.046], [7.913, 2.492, 10.046], [10.43, 4.361, 10.046], [10.79, 1.246, 10.046], [-2.877, 9.137, 8.588], [-2.518, 6.022, 8.588], [0.0, 7.891, 8.588], [2.518, 9.76, 8.588], [0.36, 4.776, 8.588], [2.877, 6.645, 8.588], [5.395, 8.514, 8.588], [0.719, 1.661, 8.588], [3.237, 3.53, 8.588], [5.755, 5.399, 8.588], [8.272, 7.268, 8.588], [-5.755, 10.383, 8.588], [3.597, 0.415, 8.588], [6.114, 2.284, 8.588], [8.632, 4.153, 8.588], [-0.36, 11.006, 8.588], [8.992, 1.038, 8.588], [11.509, 2.907, 8.588], [5.035, 11.628, 8.588], [-2.158, 10.798, 7.113], [-1.798, 7.683, 7.113], [0.719, 9.552, 7.113], [3.237, 11.421, 7.113], [1.079, 6.437, 7.113], [3.597, 8.306, 7.113], [6.114, 10.175, 7.113], [1.439, 3.322, 7.113], [3.956, 5.191, 7.113], [6.474, 7.06, 7.113], [-4.676, 8.929, 7.113], [1.798, 0.208, 7.113], [4.316, 2.076, 7.113], [6.834, 3.945, 7.113], [9.351, 5.814, 7.113], [7.193, 0.831, 7.113], [9.711, 2.7, 7.113], [-1.439, 4.568, 7.113], [12.588, 1.454, 7.113]]}}], "run_times": ["starting structure from the learned potential PET-MAD (141 atoms): 52 s on 16 vCPUs (AMD EPYC).", "r²SCAN+rVV10 relaxation in our DFT code (141 atoms): 594 s on 60 vCPUs (AMD EPYC).", "r²SCAN+rVV10 single point in our DFT code (141 atoms): 418 s on 60 vCPUs (Intel Xeon).", "r²SCAN+rVV10 single points on the whole and its two parts in our DFT code (141 atoms): 211 s on 60 vCPUs (Intel Xeon).", "HSE06 run on the free sheet of PbI₂ for its spin–orbit shifts, without the coupling, started from r²SCAN, in our DFT code (3 atoms): 760 s on 16 vCPUs (Intel Xeon).", "HSE06 run on the free sheet of PbI₂ for its spin–orbit shifts, with the coupling, started from r²SCAN, in our DFT code (3 atoms): 3,174 s on 16 vCPUs (Intel Xeon)."]}